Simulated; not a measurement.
{"formula": "Rb3Mn2PdCl9", "space_group": "P-3m1", "property": "relaxed structure and formation energy", "method": {"name": "r²SCAN+U+rVV10 (U = 1.7 eV on Mn)", "program": "dft", "known_error": "On oxides and halides with a U in our tests, it missed measured formation enthalpies by 0.03 eV per atom and volumes by 2% on average. Its competing phases and elements may have used any of our builds. Put on one zero, their energies agreed within 0.13 meV per atom in nine of ten, but about one magnetic run in fifty ended in another state."}, "notes": ["A learned potential took the relaxation's first steps, and DFT finished it. No distortion of lower symmetry was looked for, except any that an order of spins or orbitals brings, so the crystal may be unstable against one.", "The hull is built from a list of measured and predicted phases of these elements, in the same method. Most of those were relaxed by a learned potential and then loosely by DFT, which in a few left the potential's cell as it was.", "The energies of the metals with a U, and of O₂, F₂ and Cl₂, each have a shift that is fitted to measured formation enthalpies.", "A label such as Rb1 counts that element's sites, in the structure's order.", "Our list of phases has no other structure of this formula, so none was compared.", "Its gap is called direct or indirect in the zone of the magnetic cell, which is twice as large as the crystal's primitive cell and folds its bands.", "r²SCAN+U+rVV10 can choose the wrong magnetic order, or give one to a crystal that really has none."], "caution": "Some of these results are doubtful; see the notes after them.", "values": {"formation_energy_eV_per_atom": -1.721, "energy_above_hull_meV_per_atom": 15, "band_gap_eV": 1.2, "gap_is_direct": true, "least_direct_gap_eV": 1.2, "density_g_per_cm3": 3.51, "volume_Å3_per_atom": 24.95, "magnetic_order": "antiferromagnetic", "kind_of_order_is_decided_in_this_method": true, "net_moment_μB_per_formula_unit": 0.0, "dimensions_of_bonding": 3, "is_polar": false, "nearest_neighbours_Å": {"Mn–Cl": 2.48, "Pd–Cl": 2.51, "Rb–Cl": 3.52}, "neighbours": {"Rb1": "12 Cl at 3.53 Å [RbCl₁₂ cuboctahedron]", "Rb2": "12 Cl (3 at 3.52, 6 at 3.53 and 3 at 3.55 Å) [RbCl₁₂ cuboctahedron]", "Mn": "6 Cl (3 at 2.48 and 3 at 2.50 Å) [MnCl₆ octahedron]", "Pd": "6 Cl at 2.51 Å [PdCl₆ octahedron]", "Cl1": "2 Mn at 2.50 Å (180° apart) and 4 Rb (2 at 3.53 and 2 at 3.55 Å)", "Cl2": "1 Mn at 2.48 Å, 1 Pd at 2.51 Å (Mn–Cl–Pd 180°) and 4 Rb (1 at 3.52 and 3 at 3.53 Å)"}, "lowest_mixture_of_other_formulas": [{"formula": "RbMnCl3", "space_group": "P6_3/mmc", "share_of_atoms": 0.667, "formation_energy_eV_per_atom": -1.933, "structure_is_from": "the Materials Project"}, {"formula": "RbPdCl3", "space_group": "Pm-3m", "share_of_atoms": 0.333, "formation_energy_eV_per_atom": -1.341, "structure_is_from": "the Materials Project"}], "energy_above_that_mixture_meV_per_atom": 15}, "structure": {"cell": {"a": 7.066, "c": 8.654}, "sites": [["Rb", "1a", 0, 0, 0], ["Rb", "2d", "1/3", "2/3", 0.3363], ["Mn", "2d", "1/3", "2/3", 0.832], ["Pd", "1b", 0, 0, 0.5], ["Cl", "3e", 0.5, 0, 0], ["Cl", "6i", 0.1673, 0.8327, 0.6681]], "relaxed_in": "r²SCAN+U+rVV10 (U = 1.7 eV on Mn)", "before_relaxation": {"source": "a calculated one from the Alexandria database", "space_group": "P-3m1", "cell": {"a": 7.132, "c": 8.734}, "sites": [["Rb", "1a", 0, 0, 0], ["Rb", "2d", "1/3", "2/3", 0.3359], ["Mn", "2d", "1/3", "2/3", 0.8286], ["Pd", "1b", 0, 0, 0.5], ["Cl", "3e", 0.5, 0, 0], ["Cl", "6i", 0.1699, 0.8301, 0.6716]]}}, "notes_on_the_results": {"notes": ["Through its 6 Cl, Mn shares corners with 3 Mn (Mn–Cl–Mn 180°) and 3 Pd. Through its 6 Cl, Pd shares corners with 6 Mn. That count leaves out Rb.", "The formation energy is relative to bcc Rb, Mn's fitted energy, fcc Pd (ferromagnetic in r²SCAN+rVV10, unlike the real metal; the moments lower that metal by about 10 meV per Pd atom) and Cl₂'s fitted energy.", "Occupations of the d shells' natural orbitals, out of 1 for each spin, with U = 1.7 eV on Mn: Mn, majority 1.00 × 3, 0.97 × 2 and minority 0.11 × 2, 0.03 × 3.", "The crystal has moments on Pd, which has no U, and in our tests on such compounds the gap in r²SCAN+U+rVV10 was typically a third of HSE06's."]}, "run_times": {"relaxation_and_ground_state": ["The learned potential PET-OMat, first guess at the structure, which DFT may not use (15 atoms): 8 s on 4 vCPUs (AMD EPYC).", "r²SCAN+U+rVV10 single point, 6 runs (15 atoms, spin-polarised): from 20 s to 37 s (both of those: 36 k-points) on 4 vCPUs (Intel Xeon), summing to 2.8 min.", "r²SCAN+U+rVV10 single point, 13 runs (spin-polarised): from 7 s (15 atoms, 144 k-points) to 35 s (30 atoms, 24 k-points, light settings) on 16 vCPUs, summing to 4.6 min.", "r²SCAN+U+rVV10 search for the lowest filling of the orbitals (15 atoms, 9 k-points, spin-polarised, light settings): 74 s on 4 vCPUs (Intel Xeon).", "r²SCAN+U+rVV10 relaxation, 3 runs (spin-polarised): from 16 s (15 atoms, 36 k-points, 5 steps) to 35 s (15 atoms, 135 k-points, 6 steps) on 16 vCPUs, summing to 70 s.", "r²SCAN+U+rVV10 single point with band energies, 2 runs (30 atoms, 72 k-points, spin-polarised): 51 s (bands at 8 k-points) and 56 s (bands at 14 k-points) on 16 vCPUs (Intel Xeon).", "Together these used 2.3 vCPU-hours."]}}